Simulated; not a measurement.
{"series": "Core levels of the products of the adsorption of water and the alcohols, ROH, on bare Ta(110)", "what_changes": "the group R", "about": "These values are gathered from the members' own records, and the series may have further members that aren't given here. A pair of members is compared in the methods that have both. The methods disagree on it if two put it in opposite orders, each by more than any stated margin, and it's otherwise too close to tell if one is within that margin. Signs are counted likewise. A percentage is null where the mean size is within the margin. Agreement between methods doesn't show that they're right.", "quantities": [{"quantity": "O 1s binding energy from the Fermi level, in eV", "methods_and_checks": ["Plane-wave PAW DFT in VASP 6.6.1, as the difference of total energies with and without a core hole, corrected on a surface for the hole's periodic images. Each functional takes the same structure, which r²SCAN+rVV10 in our DFT code relaxed, mostly from a learned potential's proposal. Each element's binding energies are tied to one measured line, so the functionals' agreement on their size shows little, and it's their changes between members that test them. The runs have a frozen core, and on our test molecules r²SCAN's 2p shifts of Al, Si, P and S were on average 6 to 7% larger than all-electron PySCF's, by up to 0.6 eV, and some metals' were off by as large a share or more. A small shift whose initial- and final-state parts nearly cancel can be off by a larger one. A member with unlike atoms of an element gives the sort that its note names. Unless the quantity names an element, that atom can be of another element from one member to the next, as the one that binds comes first. Outside metals each face has its own zero, its vacuum level, so a change of binding energy between faces includes that of their potentials, and spectra wouldn't show it as it stands. Members can differ in their site and coverage, and their own records have the known errors."], "members": [{"member": "H2O", "note": "1s of O in OH, bonded to H, and to 3 Ta of the surface", "r²SCAN": 532.75, "RPBE": 532.71, "PBEsol": 532.84}, {"member": "MeOH", "note": "1s of O in CH3O, bonded to C, and to 3 Ta of the surface", "r²SCAN": 532.45, "RPBE": 532.48, "PBEsol": 532.64}, {"member": "EtOH", "note": "1s of O in C2H5O, bonded to C, and to 3 Ta of the surface", "r²SCAN": 532.29, "RPBE": 532.32, "PBEsol": 532.48}, {"member": "iPrOH", "note": "1s of O in C3H7O, bonded to C, and to 3 Ta of the surface", "r²SCAN": 532.16, "RPBE": 532.18, "PBEsol": 532.34}], "agreement": {"margin": 0.1, "all methods": {"on_each_member's_sign": {"agree": 4, "disagree": 0}, "on_each_pair's_order": {"agree": 6, "disagree": 0}}, "RPBE against r²SCAN": {"on_each_member's_sign": {"agree": 4, "disagree": 0}, "on_each_pair's_order": {"agree": 6, "disagree": 0}, "mean_difference": 0.01, "mean_absolute_difference_as_percent_of_the_mean_size": 0.0, "mean_absolute_difference_in_changes_between_members_as_percent_of_their_mean_size": 11.4}, "PBEsol against r²SCAN": {"on_each_member's_sign": {"agree": 4, "disagree": 0}, "on_each_pair's_order": {"agree": 6, "disagree": 0}, "mean_difference": 0.163, "mean_absolute_difference_as_percent_of_the_mean_size": 0.0, "mean_absolute_difference_in_changes_between_members_as_percent_of_their_mean_size": 16.1}}}, {"quantity": "shift of the named atom's line from the free molecule's, in eV", "methods_and_checks": ["Plane-wave PAW DFT in VASP 6.6.1, as the difference of total energies with and without a core hole, corrected on a surface for the hole's periodic images. Each functional takes the same structure, which r²SCAN+rVV10 in our DFT code relaxed, mostly from a learned potential's proposal. Each element's binding energies are tied to one measured line, so the functionals' agreement on their size shows little, and it's their changes between members that test them. The runs have a frozen core, and on our test molecules r²SCAN's 2p shifts of Al, Si, P and S were on average 6 to 7% larger than all-electron PySCF's, by up to 0.6 eV, and some metals' were off by as large a share or more. A small shift whose initial- and final-state parts nearly cancel can be off by a larger one. A member with unlike atoms of an element gives the sort that its note names. Unless the quantity names an element, that atom can be of another element from one member to the next, as the one that binds comes first. Outside metals each face has its own zero, its vacuum level, so a change of binding energy between faces includes that of their potentials, and spectra wouldn't show it as it stands. Members can differ in their site and coverage, and their own records have the known errors."], "members": [{"member": "H2O", "note": "1s of O in OH, bonded to H, and to 3 Ta of the surface; counted from free H2O's O bonded to 2 H", "r²SCAN": -2.26, "RPBE": -2.53, "PBEsol": -2.18}, {"member": "MeOH", "note": "1s of O in CH3O, bonded to C, and to 3 Ta of the surface; counted from free MeOH's O bonded to H and C", "r²SCAN": -1.76, "RPBE": -1.95, "PBEsol": -1.66}, {"member": "EtOH", "note": "1s of O in C2H5O, bonded to C, and to 3 Ta of the surface; counted from free EtOH's O bonded to H and C", "r²SCAN": -1.58, "RPBE": -1.75, "PBEsol": -1.47}, {"member": "iPrOH", "note": "1s of O in C3H7O, bonded to C, and to 3 Ta of the surface; counted from free iPrOH's O bonded to H and C", "r²SCAN": -1.45, "RPBE": -1.62, "PBEsol": -1.34}], "agreement": {"margin": 0.1, "all methods": {"on_each_member's_sign": {"agree": 4, "disagree": 0}, "on_each_pair's_order": {"agree": 6, "disagree": 0}}, "RPBE against r²SCAN": {"on_each_member's_sign": {"agree": 4, "disagree": 0}, "on_each_pair's_order": {"agree": 6, "disagree": 0}, "mean_difference": -0.2, "mean_absolute_difference_as_percent_of_the_mean_size": 11.3, "mean_absolute_difference_in_changes_between_members_as_percent_of_their_mean_size": 12.3}, "PBEsol against r²SCAN": {"on_each_member's_sign": {"agree": 4, "disagree": 0}, "on_each_pair's_order": {"agree": 6, "disagree": 0}, "mean_difference": 0.1, "mean_absolute_difference_as_percent_of_the_mean_size": 5.7, "mean_absolute_difference_in_changes_between_members_as_percent_of_their_mean_size": 3.8}}}, {"quantity": "shift from the substrate's own line, of a surface atom that the species has changed, in eV", "methods_and_checks": ["Plane-wave PAW DFT in VASP 6.6.1, as the difference of total energies with and without a core hole, corrected on a surface for the hole's periodic images. Each functional takes the same structure, which r²SCAN+rVV10 in our DFT code relaxed, mostly from a learned potential's proposal. Each element's binding energies are tied to one measured line, so the functionals' agreement on their size shows little, and it's their changes between members that test them. The runs have a frozen core, and on our test molecules r²SCAN's 2p shifts of Al, Si, P and S were on average 6 to 7% larger than all-electron PySCF's, by up to 0.6 eV, and some metals' were off by as large a share or more. A small shift whose initial- and final-state parts nearly cancel can be off by a larger one. A member with unlike atoms of an element gives the sort that its note names. Unless the quantity names an element, that atom can be of another element from one member to the next, as the one that binds comes first. Outside metals each face has its own zero, its vacuum level, so a change of binding energy between faces includes that of their potentials, and spectra wouldn't show it as it stands. Members can differ in their site and coverage, and their own records have the known errors."], "members": [{"member": "H2O", "note": "4f7/2 of surface Ta bonded to 10 Ta, and to O of the species", "r²SCAN": 0.5, "RPBE": 0.46, "PBEsol": 0.47}, {"member": "MeOH", "note": "4f7/2 of surface Ta bonded to 10 Ta, and to O of the species", "r²SCAN": 0.49, "RPBE": 0.45, "PBEsol": 0.46}, {"member": "EtOH", "note": "4f7/2 of surface Ta bonded to 10 Ta, and to O of the species", "r²SCAN": 0.49, "RPBE": 0.46, "PBEsol": 0.46}, {"member": "iPrOH", "note": "4f7/2 of surface Ta bonded to 10 Ta, and to O of the species", "r²SCAN": 0.48, "RPBE": 0.45, "PBEsol": 0.46}], "agreement": {"margin": 0.1, "all methods": {"on_each_member's_sign": {"agree": 4, "disagree": 0}, "on_each_pair's_order": {"agree": 0, "disagree": 0, "too_close_to_tell": 6}}, "RPBE against r²SCAN": {"on_each_member's_sign": {"agree": 4, "disagree": 0}, "on_each_pair's_order": {"agree": 0, "disagree": 0, "too_close_to_tell": 6}, "mean_difference": -0.035, "mean_absolute_difference_as_percent_of_the_mean_size": 7.1, "mean_absolute_difference_in_changes_between_members_as_percent_of_their_mean_size": null}, "PBEsol against r²SCAN": {"on_each_member's_sign": {"agree": 4, "disagree": 0}, "on_each_pair's_order": {"agree": 0, "disagree": 0, "too_close_to_tell": 6}, "mean_difference": -0.0275, "mean_absolute_difference_as_percent_of_the_mean_size": 5.6, "mean_absolute_difference_in_changes_between_members_as_percent_of_their_mean_size": null}}}, {"quantity": "C 1s binding energy from the Fermi level, in eV", "methods_and_checks": ["Plane-wave PAW DFT in VASP 6.6.1, as the difference of total energies with and without a core hole, corrected on a surface for the hole's periodic images. Each functional takes the same structure, which r²SCAN+rVV10 in our DFT code relaxed, mostly from a learned potential's proposal. Each element's binding energies are tied to one measured line, so the functionals' agreement on their size shows little, and it's their changes between members that test them. The runs have a frozen core, and on our test molecules r²SCAN's 2p shifts of Al, Si, P and S were on average 6 to 7% larger than all-electron PySCF's, by up to 0.6 eV, and some metals' were off by as large a share or more. A small shift whose initial- and final-state parts nearly cancel can be off by a larger one. A member with unlike atoms of an element gives the sort that its note names. Unless the quantity names an element, that atom can be of another element from one member to the next, as the one that binds comes first. Outside metals each face has its own zero, its vacuum level, so a change of binding energy between faces includes that of their potentials, and spectra wouldn't show it as it stands. Members can differ in their site and coverage, and their own records have the known errors."], "members": [{"member": "MeOH", "note": "1s of C in CH3O, bonded to 3 H and O", "r²SCAN": 286.31, "RPBE": 286.26, "PBEsol": 286.22}, {"member": "EtOH", "note": "1s of C in C2H5O, bonded to 2 H, O and C", "r²SCAN": 286.35, "RPBE": 286.3, "PBEsol": 286.27}, {"member": "iPrOH", "note": "1s of C in C3H7O, bonded to H, O and 2 C", "r²SCAN": 286.42, "RPBE": 286.37, "PBEsol": 286.39}], "agreement": {"margin": 0.1, "all methods": {"on_each_member's_sign": {"agree": 3, "disagree": 0}, "on_each_pair's_order": {"agree": 1, "disagree": 0, "too_close_to_tell": 2}}, "RPBE against r²SCAN": {"on_each_member's_sign": {"agree": 3, "disagree": 0}, "on_each_pair's_order": {"agree": 1, "disagree": 0, "too_close_to_tell": 2}, "mean_difference": -0.05, "mean_absolute_difference_as_percent_of_the_mean_size": 0.0, "mean_absolute_difference_in_changes_between_members_as_percent_of_their_mean_size": null}, "PBEsol against r²SCAN": {"on_each_member's_sign": {"agree": 3, "disagree": 0}, "on_each_pair's_order": {"agree": 1, "disagree": 0, "too_close_to_tell": 2}, "mean_difference": -0.0667, "mean_absolute_difference_as_percent_of_the_mean_size": 0.0, "mean_absolute_difference_in_changes_between_members_as_percent_of_their_mean_size": null}}}]}